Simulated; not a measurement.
{"formula": "Y3NTe3", "space_group": "P2_1/c", "property": "effective masses", "method": {"name": "r²SCAN+rVV10 without spin–orbit coupling or phonons, as the bare bands' conductivity masses, averaged over each edge's carriers at 300 K", "program": "The DFT code and BoltzTraP2 26.3.1", "known_error": "In our tests against HSE06 with spin–orbit coupling, r²SCAN's mean masses were 8% off for the electrons of 12 semiconductors and 13% off for the holes of nine, which were mostly too light."}, "notes": ["A carrier's mass is the harmonic mean over directions.", "The distance to the next band is the least at one k-point, among the states within 0.1 eV of the edge.", "Spin–orbit coupling on its heavy atoms can change the masses markedly.", "Coordinates of k are in the reciprocal axes of the conventional cell.", "The remaining notes are on the crystal's structure and ground state.", "The gap in r²SCAN+rVV10 is typically 20 to 30% too narrow, by our tests.", "With spin–orbit coupling a gap in r²SCAN+rVV10 is usually too narrow, so it needn't be nearer the real one than the gap without."], "caution": "Some of these results are doubtful; see the notes after them.", "structure": {"cell": {"a": 8.086, "b": 11.914, "c": 8.629, "beta": 108.86}, "sites": [["Y", "4e", 0.1028, 0.0236, 0.3622], ["Y", "4e", 0.2668, 0.7095, 0.1547], ["Y", "4e", 0.3391, 0.0882, 0.7952], ["N", "4e", 0.1734, 0.5349, 0.1238], ["Te", "4e", 0.0083, 0.234, 0.6871], ["Te", "4e", 0.2757, 0.5202, 0.5862], ["Te", "4e", 0.4536, 0.1916, 0.517]], "relaxed_in": "r²SCAN+rVV10", "starting_structure": "a calculated one from the Materials Project"}, "values": {"electron_mass_mₑ": 1.1, "electron_masses_by_direction_mₑ": {"normal to the ab plane": 0.71, "along a": 1.6, "along b": 1.6}, "electron_density_of_states_mass_mₑ": 1.8, "effective_density_of_conduction_states_at_300_K_per_cm3": 6e+19, "conduction_bottom_at": "zone-boundary point k = (0.5, 0, 0)", "distance_to_the_next_conduction_band_eV": 0.09, "hole_mass_mₑ": 0.47, "hole_masses_by_direction_mₑ": {"at 13° from [101]": 0.24, "at 9° from [10−1]": 0.79, "along b": 1.1}, "hole_density_of_states_mass_mₑ": 0.55, "effective_density_of_valence_states_at_300_K_per_cm3": 1e+19, "valence_top_at": "Γ", "distance_to_the_next_valence_band_eV": 0.19}, "ground_state": {"method": "r²SCAN+rVV10", "program": "dft", "energy_above_hull_meV_per_atom": 0, "magnetic_order": "none"}, "notes_on_the_results": {"notes": ["The conduction band comes within 0.02 eV of its bottom at Γ too.", "HSE06 puts a band edge in another valley, so the masses may differ from these.", "The remaining notes are on the crystal's structure and ground state.", "The ground state's band edges weren't searched for again with spin–orbit coupling, so its gap with that may be too wide."]}, "run_times": {"this_property": ["r²SCAN+rVV10 single point with band energies, 6 runs (28 atoms, 12 k-points): from 23 s (bands at 26 k-points) to 1.9 min (bands at 320 k-points) on 16 vCPUs (AMD EPYC), summing to 7.1 min.", "BoltzTraP2, band interpolation and Boltzmann transport (28 atoms, 7 bands, 622 irreducible k-points): 12 s on 4 vCPUs (AMD EPYC).", "Together these used 1.9 vCPU-hours."]}}